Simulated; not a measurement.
{"formula": "Ca2Ir2Si", "space_group": "C2/c", "property": "surface energy and work function", "of": {"face": "(1 1 0)", "termination": "Ca, with Ir at 1.04 Å beneath it as cut"}, "method": {"name": "r²SCAN on a slab", "program": "dft", "known_error": "In our r²SCAN tests, work functions were 0.2 eV too low on average and up to 0.7 (37 faces of 16 crystals), and five elements' mean surface energies within 21% of measurement; compounds' are untested."}, "notes": ["The surface stress is rough: in our test on one face of a metal, it went from 0.8 to 1.9 N/m with the mesh and the thickness.", "The cut parts a slightly buckled plane of atoms, and a face that ends in the whole plane can have very different values.", "The slab is bare and stoichiometric. A learned potential (PET-OMat) chose its cut and starting positions, from which r²SCAN relaxed it. A reconstruction may have been missed, and no other thickness was tried.", "The values leave out spin–orbit coupling."], "structure": {"cell": {"a": 9.675, "b": 5.821, "c": 7.288, "beta": 100.45}, "sites": [["Ca", "8f", 0.1459, 0.1313, 0.1388], ["Ir", "8f", 0.1324, 0.3571, 0.51], ["Si", "4e", 0, 0.5647, 0.25]], "relaxed_in": "r²SCAN", "starting_structure": "a measured one from the Crystallography Open Database", "slab": {"atoms": 30, "thickness_A": 14.9, "surface_cell": {"a": 5.65, "b": 7.29, "gamma": 98.9}}}, "values": {"surface_energy_J_per_m2": 1.27, "work_function_eV": 2.75, "tensile_surface_stress_averaged_over_directions_N_per_m": 1.5, "outer_atoms_move_out_from_slab_middle_A": {"Ca": -0.15}}, "ground_state": {"method": "r²SCAN", "program": "dft", "energy_above_hull_meV_per_atom": 0, "magnetic_order": "none"}, "notes_on_the_results": {"notes": ["The cut breaks 19.7 Ca–Ir (2.99 to 3.12 Å), 12.3 Ca–Ca (3.40 to 3.51 Å), 9.8 Ca–Si (3.07 to 3.42 Å) and 2.5 Ir–Ir (2.62 Å) bonds per nm², besides 4.9 Ca–Si (3.73 Å) contacts, for the two new faces together."]}, "run_times": {"this_property": ["The learned potential PET-OMat, first guess at the structure, which DFT may not use (10 atoms): 9 s on 4 vCPUs (Intel Xeon).", "The learned potential PET-OMat, screening and relaxations of candidate slabs, 3 runs (at most 112 atoms): from 35 s (1 face) to 2.9 min (15 faces) on 16 vCPUs (Intel Xeon), summing to 4.1 min.", "r²SCAN relaxation in a fixed cell, 4 runs (cell with vacuum): from 51 s (20 atoms, 49 k-points, 5 steps) to 1.7 min (40 atoms, 28 k-points, 6 steps) on 16 vCPUs (AMD EPYC), summing to 4.5 min.", "r²SCAN single point, 8 runs: from 23 s (10 atoms, 10×10×10 k-mesh) to 96 s (40 atoms, 60 k-points, cell with vacuum) on 16 vCPUs (AMD EPYC), summing to 7.3 min.", "Together these used 4.2 vCPU-hours.", "These runs were for 4 cuts of its faces together."]}}